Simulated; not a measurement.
{"series": "HfO2 with 2n Y on cation sites and n anion vacancies, in a cell of 32 formula units, as a (111) film at +2% strain", "what_changes": "the number n", "about": "These values are gathered from the members' own records, and the series may have further members that aren't given here. A pair of members is compared in the methods that have both. The methods disagree on it if two put it in opposite orders, each by more than any stated margin, and it's otherwise too close to tell if one is within that margin. Signs are counted likewise. A percentage is null where the mean size is within the margin. Agreement between methods doesn't show that they're right.", "quantities": [{"quantity": "the monoclinic (P2₁/c) phase's energy over that of the polar phase in the film's named orientation, in meV per formula unit"}, {"quantity": "the tetragonal (P4₂/nmc) phase's energy over that of the polar phase in the film's named orientation, in meV per formula unit"}, {"quantity": "the best-oriented polar phase's energy over that of the polar phase in the film's named orientation, in meV per formula unit"}, {"quantity": "the polar phase's gap, in eV", "methods_and_checks": ["DFT, from structures that the learned potential PET-MAD proposed. Each semilocal functional has its own relaxations, and any other method is a single point on those of r²SCAN+rVV10. A film is a bulk cell, strained from its own composition's stress-free polar phase. The gap counts a defect's level. The nearest checks against measurements follow. The HSE06 gap, against a film of Hf0.5Zr0.5O2: 6% too high on 1 value (mark 10%). This met our marks."], "agreement": {"margin": 0.03, "all methods": {"on_each_pair's_order": {"agree": 3, "disagree": 0}}, "r²SCAN against r²SCAN+rVV10": {"on_each_pair's_order": {"agree": 3, "disagree": 0}, "mean_difference": 0.07, "mean_absolute_difference_as_percent_of_the_mean_size": 1.6}, "PBEsol against r²SCAN+rVV10": {"on_each_pair's_order": {"agree": 3, "disagree": 0}, "mean_difference": -0.473, "mean_absolute_difference_as_percent_of_the_mean_size": 10.9}, "LDA against r²SCAN+rVV10": {"on_each_pair's_order": {"agree": 3, "disagree": 0}, "mean_difference": -0.51, "mean_absolute_difference_as_percent_of_the_mean_size": 11.7}, "HSE06 against r²SCAN+rVV10": {"on_each_pair's_order": {"agree": 3, "disagree": 0}, "mean_difference": 1.14, "mean_absolute_difference_as_percent_of_the_mean_size": 26.2}}}, {"quantity": "the barrier to uniform reversal by the tetragonal structure, in meV per formula unit"}, {"quantity": "the barrier to uniform reversal across the cation planes, in meV per formula unit"}, {"quantity": "the barrier on the lowest free path found, in meV per formula unit"}, {"quantity": "the polarisation that reverses by the tetragonal structure, in μC/cm²", "methods_and_checks": ["DFT, from structures that the learned potential PET-MAD proposed. Each semilocal functional has its own relaxations, and any other method is a single point on those of r²SCAN+rVV10. A film is a bulk cell, strained from its own composition's stress-free polar phase. The nearest checks against measurements follow, for r²SCAN+rVV10. The polarisation by the tetragonal route, against spontaneous ones inferred from Y-doped HfO2 films: 12% off on 3 values (mark 20%). This met our marks. That polarisation, against √3 times the remanent one of (111) HfO2 films with Ce, Y or Zr: 2.1 times as large on 5 values (mark 20%); the changes are 46% off; 2 of 2 go the right way. This missed our marks. A remanent value counts only the part of a film that is polar and switches."], "agreement": {"margin": 0.3, "all methods": {"on_each_pair's_order": {"agree": 3, "disagree": 0}}, "r²SCAN against r²SCAN+rVV10": {"on_each_pair's_order": {"agree": 3, "disagree": 0}, "mean_difference": -2.07, "mean_absolute_difference_as_percent_of_the_mean_size": 4.8}, "PBEsol against r²SCAN+rVV10": {"on_each_pair's_order": {"agree": 3, "disagree": 0}, "mean_difference": 0.633, "mean_absolute_difference_as_percent_of_the_mean_size": 1.5}, "LDA against r²SCAN+rVV10": {"on_each_pair's_order": {"agree": 1, "disagree": 0}, "mean_difference": 3.25, "mean_absolute_difference_as_percent_of_the_mean_size": 7.0}}}, {"quantity": "the polarisation that reverses across the cation planes, in μC/cm²", "methods_and_checks": ["DFT, from structures that the learned potential PET-MAD proposed. Each semilocal functional has its own relaxations, and any other method is a single point on those of r²SCAN+rVV10. A film is a bulk cell, strained from its own composition's stress-free polar phase. The nearest checks against measurements follow, for r²SCAN+rVV10. The polarisation by the tetragonal route, against spontaneous ones inferred from Y-doped HfO2 films: 12% off on 3 values (mark 20%). This met our marks. That polarisation, against √3 times the remanent one of (111) HfO2 films with Ce, Y or Zr: 2.1 times as large on 5 values (mark 20%); the changes are 46% off; 2 of 2 go the right way. This missed our marks. A remanent value counts only the part of a film that is polar and switches."], "agreement": {"margin": 0.3, "all methods": {"on_each_pair's_order": {"agree": 2, "disagree": 0, "too_close_to_tell": 1}}, "r²SCAN against r²SCAN+rVV10": {"on_each_pair's_order": {"agree": 3, "disagree": 0}, "mean_difference": 1.4, "mean_absolute_difference_as_percent_of_the_mean_size": 2.0}, "PBEsol against r²SCAN+rVV10": {"on_each_pair's_order": {"agree": 3, "disagree": 0}, "mean_difference": -0.333, "mean_absolute_difference_as_percent_of_the_mean_size": 0.5}, "LDA against r²SCAN+rVV10": {"on_each_pair's_order": {"agree": 2, "disagree": 0, "too_close_to_tell": 1}, "mean_difference": -0.467, "mean_absolute_difference_as_percent_of_the_mean_size": 1.0}}}]}